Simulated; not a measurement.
{"formula": "Bi2CrPaO6", "space_group": "P1", "property": "band gap", "method": {"name": "HSE06, without phonons or spin–orbit coupling, but for the values that name the coupling", "program": "dft", "known_error": "In our tests on 44 magnetic insulators of 3d metals, HSE06 missed the measured gap, mostly an edge of absorption, by 0.7 eV on average, and was usually too wide."}, "notes": ["Whether the gap is direct is judged in the zone of the magnetic cell, which is twice as large as the crystal's primitive cell and folds its bands.", "That is with the moments along c, and is only an estimate, since a magnet's band edges may be other states in the two methods.", "The remaining notes are on the crystal's structure and ground state.", "Few compounds of Pa have been made, so a missing competing phase is likelier than usual.", "r²SCAN+U can choose the wrong magnetic order, or give one to a crystal that really has none."], "caution": "The crystal's structure or ground state is in some doubt; see the notes after the results.", "structure": {"cell": {"a": 5.655, "b": 5.259, "c": 6.576, "alpha": 73.33, "beta": 63.93, "gamma": 84.19}, "sites": [["Bi", "1a", 0, 0, 0], ["Bi", "1a", 0.4276, 0.4519, 0.1996], ["Cr", "1a", 0.176, 0.5734, 0.6332], ["Pa", "1a", 0.6767, 0.0642, 0.6268], ["O", "1a", 0.3598, 0.8441, 0.664], ["O", "1a", 0.3388, 0.2925, 0.8045], ["O", "1a", 0.6387, 0.8152, 0.9818], ["O", "1a", 0.7678, 0.2632, 0.2346], ["O", "1a", 0.924, 0.2756, 0.7235], ["O", "1a", 0.9836, 0.8321, 0.479]], "relaxed_in": "r²SCAN+U (U = 1 eV on Cr)", "starting_structure": "a calculated one from the Alexandria database"}, "values": {"band_gap_eV": 2.07, "gap_type": "indirect", "least_direct_gap_eV": 2.11, "band_gap_with_spin_orbit_eV": 1.77, "sizes_of_the_largest_moments_within_atomic_spheres_μB": {"Cr": 2.67}}, "ground_state": {"method": "r²SCAN+U", "program": "dft", "energy_above_hull_meV_per_atom": 290, "band_gap_eV": 1.51, "band_gap_with_spin_orbit_eV": 1.21, "magnetic_order": "antiferromagnetic"}, "notes_on_the_results": {"notes": ["The gap with spin–orbit coupling is HSE06's, less the 0.30 eV that the coupling takes from the gap in r²SCAN+U on this structure.", "The remaining notes are on the crystal's structure and ground state.", "The crystal's relaxation moved far from the starting structure."]}, "run_times": {"this_property": ["HSE06 single point with band energies (20 atoms, 24 k-points, bands at 6 k-points, spin-polarised): 15 min on 16 vCPUs (Intel Xeon)."]}}